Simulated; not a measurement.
{"formula": "Y2Co5B4", "space_group": "Fmmm", "property": "Bader charges", "method": {"name": "r²SCAN, with Bader's analysis of the density", "program": "our DFT code", "known_error": "In our tests on over 100 crystals, our DFT code's and VASP's mean charges of an element differed by 0.01 e in the median, and by about 0.3 e at most, in perchlorates, where our DFT code's match a calculation with all the electrons."}, "notes": ["Sites are numbered by element in the order of the structure's list, and are given only where an element's atoms differ by 0.05 e or more.", "A Bader charge is not an oxidation state: in a salt it's usually smaller, and in an alloy it also counts how the atoms share the space.", "Our own script averages the atoms' charges, and gives any maximum of the density on a bond between two like atoms of a non-metal or metalloid to those atoms.", "Electrons between the atoms, as in an electride, count as an atom's unless the density has a maximum there.", "The remaining notes are on the crystal's structure and ground state.", "r²SCAN puts the magnetic metals Cr, Fe and Co too low in energy beside many of their compounds, so one that has been made can seem unstable, most of all where that element is among its competing phases.", "r²SCAN can give a metal moments that are too large, or that the real one lacks, and can choose the wrong order."], "values": {"mean_charges_e": {"Y": 1.7, "Co": -0.26, "B": -0.52}, "charges_of_unlike_sites_e": {"Co1": -0.37, "Co2": -0.16, "Co3": -0.32}, "mean_basin_volumes_Å3": {"Y": 13.6, "Co": 11.8, "B": 9.2}}, "structure": {"cell": {"a": 5.037, "b": 9.22, "c": 10.594}, "sites": [["Y", "8i", 0, 0, 0.3562], ["Co", "4a", 0, 0, 0], ["Co", "8e", 0.25, 0.25, 0], ["Co", "8f", 0.25, 0.25, 0.25], ["B", "16m", 0, 0.1593, 0.1302]], "relaxed_in": "r²SCAN", "starting_structure": "a calculated one, made by putting other elements into a structure from the Materials Project or the Crystallography Open Database and relaxing it with the learned potential PET-OMat"}, "ground_state": {"method": "r²SCAN", "program": "our DFT code", "energy_above_hull_meV_per_atom": 24, "magnetic_order": "ferromagnetic"}, "run_times": {"this_property": ["Our DFT code, r²SCAN single point with Bader charges (11 atoms, 720 k-points, spin-polarised): 32 s on 16 vCPUs (AMD EPYC)."]}}